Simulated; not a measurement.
{"formula": "Nb5VMo4", "space_group": "P4/mmm", "property": "relaxed structure and formation energy", "method": {"name": "r²SCAN", "program": "dft", "known_error": "On magnetic metals in our tests, it missed measured formation enthalpies by 0.08 eV per atom and volumes by 2% on average. Its competing phases and elements may have used any of our builds. Put on one zero, their energies agreed within 0.13 meV per atom in nine of ten, but about one magnetic run in fifty ended in another state."}, "notes": ["A learned potential took the relaxation's first steps, and DFT finished it. No distortion of lower symmetry was looked for, except any that an order of spins or orbitals brings, so the crystal may be unstable against one.", "The hull is built from a list of measured and predicted phases of these elements, in the same method. Most of those were relaxed by a learned potential and then loosely by DFT, which in a few left the potential's cell as it was.", "In our tests the cohesive energies of 22 transition metals missed by 0.4 eV per atom on average, and a compound carries its elements' errors in proportion.", "The states at the Fermi level are averaged over about 0.1 eV.", "A label such as Nb1 counts that element's sites, in the structure's order.", "The formation energy is relative to bcc Nb, bcc V and bcc Mo.", "Our list of phases has no other structure of this formula, so none was compared.", "r²SCAN can give a metal moments that are too large, or that the real one lacks, and can choose the wrong order."], "structure": {"cell": {"a": 3.217, "c": 16.012}, "sites": [["Nb", "1a", 0, 0, 0], ["Nb", "2g", 0, 0, 0.2006], ["Nb", "2g", 0, 0, 0.4], ["V", "1d", 0.5, 0.5, 0.5], ["Mo", "2h", 0.5, 0.5, 0.1005], ["Mo", "2h", 0.5, 0.5, 0.3021]], "relaxed_in": "r²SCAN", "before_relaxation": {"source": "a calculated one from the Alexandria database", "space_group": "P4/mmm", "cell": {"a": 3.227, "c": 16.08}, "sites": [["Nb", "1a", 0, 0, 0], ["Nb", "2g", 0, 0, 0.2011], ["Nb", "2g", 0, 0, 0.4017], ["V", "1d", 0.5, 0.5, 0.5], ["Mo", "2h", 0.5, 0.5, 0.1008], ["Mo", "2h", 0.5, 0.5, 0.3028]]}}, "values": {"formation_energy_eV_per_atom": -0.095, "energy_above_hull_meV_per_atom": 26, "cohesive_energy_eV_per_atom": 6.03, "band_gap_eV": 0.0, "states_at_fermi_level_per_eV_per_atom": 0.76, "unenhanced_sommerfeld_coefficient_mJ_per_K2_per_mol_of_atoms": 1.79, "density_g_per_cm3": 9.01, "volume_Å3_per_atom": 16.57, "magnetic_order": "antiferromagnetic", "kind_of_order_is_decided_in_this_method": true, "net_moment_μB_per_formula_unit": 0.0, "dimensions_of_bonding": 3, "is_polar": false, "nearest_neighbours_Å": {"Nb–Mo": 2.76, "Nb–V": 2.78}, "neighbours": {"Nb1": "8 Mo at 2.79 Å and 6 Nb (2 at 3.21 and 4 at 3.22 Å)", "Nb2": "8 Mo (4 at 2.78 and 4 at 2.80 Å) and 6 Nb (1 at 3.19, 1 at 3.21 and 4 at 3.22 Å)", "Nb3": "4 Mo at 2.76 Å, 4 V at 2.78 Å and 6 Nb (1 at 3.19, 1 at 3.20 and 4 at 3.22 Å)", "V": "8 Nb at 2.78 Å, 2 Mo at 3.17 Å and 4 V at 3.22 Å", "Mo1": "8 Nb (4 at 2.78 and 4 at 2.79 Å) and 6 Mo (5 at 3.22 and 1 at 3.23 Å)", "Mo2": "8 Nb (4 at 2.76 and 4 at 2.80 Å), 1 V at 3.17 Å and 5 Mo (4 at 3.22 and 1 at 3.23 Å)"}, "lowest_mixture_of_other_formulas": [{"formula": "Nb5Mo4", "space_group": "P-3m1", "share_of_atoms": 0.6, "formation_energy_eV_per_atom": -0.125, "structure_is_by_analogy": true}, {"formula": "NbMo", "space_group": "Pm-3m", "share_of_atoms": 0.2, "formation_energy_eV_per_atom": -0.13, "structure_is_from": "OQMD"}, {"formula": "Nb2V3Mo", "space_group": "R-3m", "share_of_atoms": 0.2, "formation_energy_eV_per_atom": -0.1, "structure_is_from": "Alexandria"}], "energy_above_that_mixture_meV_per_atom": 26}, "notes_on_the_results": {"notes": ["The relaxed crystal is itself among the listed phases, one from Alexandria."]}, "run_times": {"relaxation_and_ground_state": ["The learned potential PET-OMat, first guess at the structure, which DFT may not use (10 atoms): 10 s on 4 vCPUs (AMD EPYC).", "r²SCAN single point, 5 runs (10 atoms): from 10 s (256 k-points, light settings) to 43 s (512 k-points, spin-polarised) on 4 vCPUs (AMD EPYC), summing to 1.8 min.", "r²SCAN single point, 8 runs (spin-polarised): from 11 s (20 atoms, 128 k-points, light settings) to 42 s (40 atoms, 64 k-points, light settings) on 16 vCPUs (AMD EPYC), summing to 3.0 min.", "r²SCAN relaxation, 5 runs (spin-polarised): from 13 s (10 atoms, 256 k-points, 5 steps) to 45 s (20 atoms, 256 k-points, 4 steps) on 16 vCPUs (AMD EPYC), summing to 2.2 min.", "r²SCAN relaxation, 2 runs (20 atoms, spin-polarised): 9.7 min (256 k-points, 4 steps) and 10 min (128 k-points, 6 steps) on 16 vCPUs (AMD EPYC).", "r²SCAN single point, 2 runs (20 atoms, 256 k-points, spin-polarised): 3.0 to 3.1 min each on 16 vCPUs (AMD EPYC).", "r²SCAN single point with band energies (20 atoms, 256 k-points, bands at 85 k-points, spin-polarised): 56 s on 16 vCPUs (AMD EPYC).", "Together these used 8.7 vCPU-hours."]}}